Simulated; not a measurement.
{"formula": "V8N", "space_group": "P4_2/mnm", "property": "dilute substitutional solute", "of": {"solute": "In"}, "method": {"name": "r²SCAN supercell, relaxed in a fixed cell and corrected for its strain", "program": "dft", "known_error": "In pure non-magnetic metals, plain r²SCAN missed 22 measured heats of solution by 0.13 eV on average and up to 0.5, 32 changes of volume by 0.6 Å³ and up to 3.8, with transition metals' the worst, and 18 bindings with a vacancy by 0.07 eV and up to 0.2, and all three heats at saturation were 0.3 to 0.7 eV too high; no compound was checked."}, "notes": ["One atom of In took the place of one of V or N in a supercell of 72 atoms that repeats every 10.5 Å, and the atoms were relaxed in the fixed cell. Each of four unlike sites was calculated.", "An element's sites are numbered in the order in which the structure lists them."], "caution": "Some of these results are doubtful; see the notes after them.", "structure": {"cell": {"a": 8.678, "c": 2.959}, "sites": [["V", "4f", 0.1569, 0.1569, 0], ["V", "4f", 0.3877, 0.3877, 0], ["V", "8i", 0.1149, 0.6268, 0], ["N", "2a", 0, 0, 0]], "relaxed_in": "r²SCAN", "starting_structure": "a calculated one from the Materials Project"}, "values": {"replaces": "V", "site": ["V", "8i", 0.1149, 0.6268, 0], "heat_of_solution_from_its_element_eV": 0.68, "chemical_potential_of_the_replaced_atom_for_that_heat_from_its_element_eV": -0.03, "heat_of_solution_at_saturation_eV": 0.81, "change_of_volume_Å3_per_solute_atom": 6.8}, "ground_state": {"method": "r²SCAN", "program": "dft", "energy_above_hull_meV_per_atom": 0, "magnetic_order": "none"}, "notes_on_the_results": {"notes": ["Its heat of solution on V3 is 0.68 eV, counted from tetragonal In (space group I4/mmm). That is for the growth of the host that favours the solute most, with a chemical potential, counted from the element at 0 K, of −0.03 eV for V, in equilibrium with solid V₂N from the Materials Project. The heat would be 2.01 eV on V1, 2.61 eV on V2 and 4.00 eV on N, in the growth that favours each. So those differences needn't be site preferences. The In prefers the site of V3 to that of N by 3.59 eV where the host is grown poorest in V, and the site of V3 to that of N by 3.29 eV where it is poorest in N. At saturation the heat on V3 is 0.81 eV, with chemical potentials, counted from the elements at 0 K, of −0.14 eV for In and −0.03 eV for V, in equilibrium with solid V₂N from the Materials Project and solid V₂In₅ (structure by analogy). That heat depends on how stable solid V₂In₅ really is, for which only a predicted structure was used. The higher the heat at saturation, the less dissolves.", "With the In on V3, relaxing moves the nearest atoms: 11 V by between 0.01 Å inwards and 0.16 Å outwards. The In ends 0.11 Å off the site, and as nearest neighbours has 12 V at 2.64 to 2.98 Å. By the cell's stress and the host's bulk modulus, each atom of In would swell the crystal by 6.8 Å³, or 55% of a mean atom's volume. For the fixed cell's strain, 0.02 eV has been taken off its energy there. This state has no moments, and no run started with one on the solute.", "On V1 the In would change the volume by +7.7 Å³, and has 1 N at 2.21 Å and 4 V at 2.62 Å. On V2 it would change the volume by +8.4 Å³, and has 2 N at 2.34 Å and 5 V at 2.71 Å. On N it would change the volume by +19.1 Å³, ends 1.38 Å off the site, and has 14 V at 2.61 to 3.05 Å.", "No site between the atoms was calculated. Each cell was relaxed again after the In had been pushed 0.3 Å off its place, so that no symmetry could hold it. That lowered the cell's energy by 1.69 eV for the lone In on N, and the results above are for that form. A lower form may still have been missed. Zero-point motion and the entropy of vibrations are left out."]}, "run_times": {"this_property": ["Choice of a supercell: 2 s on 16 vCPUs (Intel Xeon).", "r²SCAN single point, 13 runs: from 13 s (18 atoms, 768 k-points) to 6.9 min (72 atoms, 192 k-points) on 16 vCPUs (AMD EPYC), summing to 33 min.", "r²SCAN relaxation in a fixed cell, 13 runs (72 atoms, 3×3×3 k-mesh): from 34 s (5 steps) to 5.9 min (14 steps) on 16 vCPUs (AMD EPYC), summing to 26 min.", "Together these used 16 vCPU-hours.", "Its runs, timed or not, include those on the perfect crystal, but not any shared ones behind its elements' energies and its competing phases."]}}